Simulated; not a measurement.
{"series": "Al0.67Sc0.33N with 2 Zn on cation sites and 2 X on cation sites, in a cell of 48 formula units, stress-free", "what_changes": "the element X", "about": "These values are gathered from the members' own records, and the series may have further members that aren't given here. A pair of members is compared in the methods that have both. The methods disagree on it if two put it in opposite orders, each by more than any stated margin, and it's otherwise too close to tell if one is within that margin. Signs are counted likewise. A percentage is null where the mean size is within the margin. Agreement between methods doesn't show that they're right.", "quantities": [{"quantity": "the rock salt phase's energy over the wurtzite phase's, in meV per formula unit"}, {"quantity": "the wurtzite phase's gap, in eV", "methods_and_checks": ["DFT, from structures that the learned potential PET-MAD proposed. Each semilocal functional has its own relaxations, and any other method is a single point on those of r²SCAN+rVV10. The gap counts a defect's level. The nearest checks against measurements follow. The HSE06 gap, against AlScN, AlBN, AlYN and ZnMgO films: 12% off on 13 values (mark 10%); the changes are 39% off; 7 of 8 go the right way. This missed our marks."], "agreement": {"margin": 0.03, "all methods": {"on_each_pair's_order": {"agree": 3, "disagree": 0}}, "r²SCAN against r²SCAN+rVV10": {"on_each_pair's_order": {"agree": 3, "disagree": 0}, "mean_difference": 0.0233, "mean_absolute_difference_as_percent_of_the_mean_size": 0.8}, "PBEsol against r²SCAN+rVV10": {"on_each_pair's_order": {"agree": 3, "disagree": 0}, "mean_difference": -0.373, "mean_absolute_difference_as_percent_of_the_mean_size": 12.2}, "HSE06 against r²SCAN+rVV10": {"on_each_pair's_order": {"agree": 3, "disagree": 0}, "mean_difference": 0.87, "mean_absolute_difference_as_percent_of_the_mean_size": 28.3}}}, {"quantity": "the barrier to uniform reversal by the layered hexagonal structure, in meV per formula unit"}, {"quantity": "the barrier on the lowest free path found, in meV per formula unit"}, {"quantity": "the polarisation that reverses by the layered hexagonal structure, in μC/cm²", "methods_and_checks": ["DFT, from structures that the learned potential PET-MAD proposed. Each semilocal functional has its own relaxations, and any other method is a single point on those of r²SCAN+rVV10. The nearest checks against measurements follow, for r²SCAN+rVV10. The polarisation, against the remanent one of AlScN, AlBN, AlYN, AlGdN, GaScN and ZnMgO films: 7% off on 15 values (mark 10%); the changes are 37% off; 6 of 6 go the right way. This met our marks."], "agreement": {"margin": 0.3, "all methods": {"on_each_pair's_order": {"agree": 3, "disagree": 0}}, "r²SCAN against r²SCAN+rVV10": {"on_each_pair's_order": {"agree": 3, "disagree": 0}, "mean_difference": 1.1, "mean_absolute_difference_as_percent_of_the_mean_size": 1.0}, "PBEsol against r²SCAN+rVV10": {"on_each_pair's_order": {"agree": 3, "disagree": 0}, "mean_difference": -2.4, "mean_absolute_difference_as_percent_of_the_mean_size": 2.2}}}]}